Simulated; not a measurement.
{"material": "P6₃/mmc Hf(0001) on P6₃/mmc V₂GaC(0001)", "family": "joints between two conductors", "design": {"substrate": "V2GaC", "film": "Hf", "fit": 1}, "method": "One abrupt interface between two stoichiometric slabs in vacuum, at 0 K, with the film strained to the substrate. Indices are on the axes of each space group's standard setting. Each crystal was relaxed beforehand in r²SCAN+rVV10 in VASP. The learned potential PET-MAD ranked its faces and endings, and with D3 chose the arrangement, and but for magnetic metals and some other magnets set the film's thinning and inner displacements and each slab's far face, which DFT holds as they are. r²SCAN+rVV10 in our DFT code (PAW, 480 eV, dipole correction) relaxed up to 6 Å on each side of the interface, and the same atoms of each slab alone, for up to three pairs of endings. The values are those of the pair with the highest work of separation less the cost of its two cuts, which is the potential's less what the bare slabs gain in DFT.", "check_against_measurements": {"summary": "The works were compared with published values for 30 pairs. The 6 pairs of solid elements, whose values rest on estimated surface energies, were 0.27 J/m² off (root mean square), but the 24 of a metal on a carbide, nitride or boride, mostly measured as liquid drops and then raised by 28% (the median by which the solid metals' calculated surface energies exceed their liquids' measured surface tensions), were 1.3 J/m² too high on average, and their differences hardly beat predicting none (1.15 against 1.26 J/m²). The work functions of 41 faces, nearly all of elements, were 0.31 eV off, and 0.11 eV too low on average. Works between other compounds, and the distance, are unchecked. About a fifth of the library was added after this comparison: most of its magnets, ordered alloys and semimetals, every crystal of over 24 atoms, and those with Pr, Nd or a noble gas.", "properties": {"work of separation": {"bar": "missed, with an error in a change of 1.18 J/m², against a bar of 0.45 and 1.44 for predicting no change", "least_change_taken_as_resolved": "1.45 J/m²"}, "contact potential": {"bar": "missed, with an error in a change of 0.41 eV, against a bar of 0.30 and 0.82 for predicting no change", "least_change_taken_as_resolved": "0.45 eV"}}}, "warnings": ["Nothing tests how far the two crystals would react in time, or whether this interface could be grown. Other faces, endings or oxygen contents can give very different values."], "substrate": {"formula": "V2GaC", "space_group": "P6_3/mmc", "lattice_lengths_A": [2.912, 2.912, 12.758], "face": "(0001)", "cells_in_the_ending": 1, "outer_planes_before_relaxing": "V, C at 1.1 Å, V at 2.2 Å", "on_the_relaxed_bare_face": "each element's outermost atom lies at a depth of 0.0 Å for V, 1.0 Å for C and 4.2 Å for Ga", "bare_work_function_eV": 4.87}, "film": {"formula": "Hf", "space_group": "P6_3/mmc", "lattice_lengths_A": [3.183, 3.183, 5.022], "face": "(0001)", "cells_in_the_ending": 1, "outer_planes_before_relaxing": "Hf, Hf at 2.5 Å", "note": "The lattice lengths are the unstrained crystal's, and the bare levels the strained film's.", "bare_work_function_eV": 4.46}, "fit": "7 cells of Hf(0001) on 9 of V₂GaC(0001), with [1-540] along [11-20], in 66.1 Å² and 107 atoms; the film is strained by +3.8% and +3.8% in the plane and −1.4% along its normal", "values": {"work_of_separation_J_per_m2": 4.4, "shortest_distance_across_A": 2.58, "contact_potential_eV": -0.41}, "standard_errors": {}, "definitions": {"work_of_separation_J_per_m2": "The energy to part the interface into two relaxed slabs, with the film still strained.", "shortest_distance_across_A": "The shortest distance between an atom of the substrate and one of the film.", "contact_potential_eV": "The film's work function less the substrate's, on the bare faces that join."}, "search": ["the learned potential PET-MAD, with D3's dispersion, relaxed 32 placings of 2 pairs of endings, and has a work of separation of 4.94 J/m² for this one", "V₂GaC ends, before relaxing and in one cell of its face, in V, C at 1.1 Å, V at 2.2 Å", "Hf ends, before relaxing and in one cell of its face, in Hf, Hf at 2.5 Å"], "other_endings": ["in the same DFT with V₂GaC ending in Ga, V at 2.1 Å, which ranks 0.36 J/m² behind: contact potential +0.14 eV and work of separation 4.05 J/m², with a bare work function of 4.32 eV for V₂GaC and Hf–Ga nearest across (its joined cell's furthest atom, of Ga, moved 0.75 Å)"], "bonding": "shortest distance across 2.58 Å (Hf–V, the film's atom first); contacts within 1.17 times their covalent radii and 0.7 Å of both atoms' shortest: Hf–V 28.7 per nm² at 2.58–3.26 Å", "structure": {"cell_A": [[8.736, 0.0, 0.0], [-4.368, 7.566, 0.0], [0.0, 0.0, 36.0]], "symbols": "Ga V C V Ga V C V Ga V C V Ga V C V Ga V C V Ga V C V Ga V C V Ga V C V Ga V C V Ga V C V Ga V C V Ga V C V Ga V C V Ga V C V Ga V C V Ga V C V Ga V C V Ga V C V Hf Hf Hf Hf Hf Hf Hf Hf Hf Hf Hf Hf Hf Hf Hf Hf Hf Hf Hf Hf Hf Hf Hf Hf Hf Hf Hf Hf Hf Hf Hf Hf Hf Hf Hf", "substrate_atoms": 72, "positions_from_the_learned_potential_A": [[0.0, 1.69, 6.51], [1.46, 0.84, 8.6], [-0.0, 0.0, 9.7], [-0.0, 1.68, 10.8], [1.45, 0.85, 12.89], [-0.0, 1.69, 15.01], [0.02, 0.04, 16.09], [1.53, 0.87, 17.21], [-1.46, 4.21, 6.51], [-0.0, 3.37, 8.6], [-1.46, 2.52, 9.7], [-1.46, 4.21, 10.8], [0.0, 3.36, 12.9], [-1.47, 4.19, 14.98], [7.24, 2.52, 16.09], [-0.07, 3.34, 17.22], [-2.91, 6.73, 6.51], [-1.46, 5.89, 8.6], [-2.91, 5.05, 9.7], [-2.91, 6.73, 10.8], [-1.46, 5.88, 12.89], [-2.92, 6.74, 14.98], [5.81, 5.06, 16.08], [-1.46, 5.89, 17.07], [2.91, 1.69, 6.51], [4.37, 0.84, 8.6], [2.91, 0.0, 9.7], [2.91, 1.68, 10.8], [4.37, 0.84, 12.89], [2.91, 1.69, 15.01], [2.93, 0.01, 16.08], [4.42, 0.79, 17.21], [1.46, 4.21, 6.51], [2.91, 3.37, 8.6], [1.45, 2.52, 9.7], [1.45, 4.21, 10.8], [2.91, 3.36, 12.9], [1.46, 4.2, 15.01], [1.44, 2.54, 16.13], [2.91, 3.36, 17.24], [0.0, 6.73, 6.51], [1.46, 5.89, 8.6], [-0.0, 5.05, 9.7], [-0.0, 6.73, 10.8], [1.47, 5.88, 12.89], [0.02, 6.72, 14.97], [-0.01, 5.02, 16.08], [1.45, 5.81, 17.21], [5.82, 1.69, 6.51], [7.28, 0.84, 8.6], [5.82, 0.0, 9.7], [5.82, 1.68, 10.8], [7.28, 0.84, 12.9], [5.82, 1.67, 15.01], [1.48, 7.53, 16.09], [7.28, 0.84, 17.23], [4.37, 4.21, 6.51], [5.82, 3.37, 8.6], [4.37, 2.52, 9.7], [4.37, 4.21, 10.8], [5.81, 3.35, 12.89], [4.37, 4.2, 15.01], [4.36, 2.5, 16.13], [5.77, 3.4, 17.21], [2.91, 6.73, 6.51], [4.37, 5.89, 8.6], [2.91, 5.05, 9.7], [2.91, 6.73, 10.8], [4.36, 5.88, 12.89], [2.93, 6.72, 15.01], [2.93, 5.05, 16.13], [4.38, 5.95, 17.22], [1.05, 3.7, 29.49], [1.68, 1.9, 27.12], [1.05, 3.7, 24.59], [1.66, 1.91, 22.12], [1.13, 3.75, 19.63], [-1.44, 5.86, 29.49], [-0.82, 4.06, 27.12], [-1.44, 5.86, 24.59], [-0.82, 4.07, 22.1], [-1.45, 5.86, 19.63], [6.67, 2.62, 29.49], [7.29, 0.82, 27.12], [6.67, 2.62, 24.59], [7.29, 0.82, 22.14], [6.72, 2.57, 19.64], [0.43, 0.46, 29.49], [-3.31, 6.22, 27.12], [0.43, 0.46, 24.59], [-3.3, 6.22, 22.1], [0.36, 0.45, 19.64], [4.17, 4.78, 29.49], [4.8, 2.98, 27.12], [4.17, 4.78, 24.59], [4.79, 2.96, 22.12], [4.16, 4.69, 19.63], [3.55, 1.54, 29.49], [-0.19, 7.3, 27.12], [3.55, 1.54, 24.59], [-0.21, 7.29, 22.1], [3.46, 1.59, 19.63], [1.68, 6.94, 29.49], [2.3, 5.14, 27.12], [1.68, 6.94, 24.59], [2.32, 5.15, 22.12], [1.7, 7.01, 19.64]], "relaxed_positions_A": [[0.0, 1.69, 6.51], [1.46, 0.84, 8.6], [-0.0, 0.0, 9.7], [-0.0, 1.68, 10.8], [1.45, 0.86, 12.88], [-0.0, 1.69, 14.99], [0.02, 0.03, 16.08], [1.53, 0.87, 17.19], [-1.46, 4.21, 6.51], [0.0, 3.37, 8.6], [-1.46, 2.52, 9.7], [-1.46, 4.21, 10.8], [0.0, 3.37, 12.89], [-1.47, 4.19, 14.96], [7.24, 2.52, 16.09], [-0.06, 3.34, 17.19], [-2.91, 6.73, 6.51], [-1.46, 5.89, 8.6], [-2.91, 5.05, 9.7], [-2.91, 6.73, 10.8], [-1.45, 5.89, 12.88], [-2.92, 6.74, 14.96], [5.81, 5.06, 16.07], [-1.45, 5.89, 17.08], [2.91, 1.69, 6.51], [4.37, 0.84, 8.6], [2.91, 0.0, 9.7], [2.91, 1.68, 10.8], [4.36, 0.84, 12.88], [2.91, 1.69, 14.99], [2.93, 0.01, 16.06], [4.41, 0.8, 17.18], [1.46, 4.21, 6.51], [2.91, 3.37, 8.6], [1.45, 2.52, 9.7], [1.45, 4.21, 10.8], [2.91, 3.36, 12.89], [1.46, 4.2, 14.98], [1.44, 2.54, 16.11], [2.91, 3.36, 17.24], [0.0, 6.73, 6.51], [1.46, 5.89, 8.6], [-0.0, 5.05, 9.7], [-0.0, 6.73, 10.8], [1.47, 5.89, 12.88], [0.01, 6.72, 14.96], [-0.01, 5.02, 16.07], [1.45, 5.81, 17.19], [5.82, 1.69, 6.51], [7.28, 0.84, 8.6], [5.82, 0.0, 9.7], [5.82, 1.68, 10.8], [7.28, 0.84, 12.89], [5.82, 1.68, 14.99], [1.48, 7.53, 16.09], [7.28, 0.83, 17.2], [4.37, 4.21, 6.51], [5.82, 3.37, 8.6], [4.37, 2.52, 9.7], [4.37, 4.21, 10.8], [5.82, 3.35, 12.88], [4.36, 4.2, 14.99], [4.35, 2.5, 16.11], [5.76, 3.41, 17.19], [2.91, 6.73, 6.51], [4.37, 5.89, 8.6], [2.91, 5.05, 9.7], [2.91, 6.73, 10.8], [4.37, 5.88, 12.88], [2.91, 6.72, 14.99], [2.93, 5.04, 16.11], [4.38, 5.95, 17.19], [1.04, 3.71, 29.43], [1.67, 1.91, 27.06], [1.04, 3.71, 24.52], [1.66, 1.92, 22.08], [1.13, 3.76, 19.62], [-1.46, 5.87, 29.43], [-0.83, 4.07, 27.06], [-1.45, 5.87, 24.52], [-0.84, 4.1, 22.06], [-1.45, 5.88, 19.65], [6.66, 2.63, 29.43], [7.28, 0.83, 27.06], [6.66, 2.63, 24.52], [7.29, 0.83, 22.1], [6.69, 2.59, 19.62], [0.42, 0.47, 29.43], [-3.33, 6.23, 27.06], [0.42, 0.47, 24.52], [-3.29, 6.24, 22.06], [0.37, 0.49, 19.62], [4.16, 4.79, 29.43], [4.79, 2.99, 27.06], [4.16, 4.79, 24.52], [4.8, 2.96, 22.08], [4.16, 4.69, 19.62], [3.54, 1.55, 29.43], [-0.21, 7.31, 27.06], [3.54, 1.55, 24.52], [-0.2, 7.28, 22.06], [3.47, 1.6, 19.63], [1.66, 6.95, 29.43], [2.29, 5.15, 27.06], [1.67, 6.95, 24.52], [2.33, 5.17, 22.08], [1.71, 7.01, 19.63]], "largest_force_eV_per_A": 0.018}, "run_times": ["structure search with the learned potential PET-MAD and D3 (107 atoms): 106 s on 16 vCPUs (Intel Xeon).", "r²SCAN+rVV10 relaxation of a slab in our DFT code, 5 runs (35 to 107 atoms): 70 to 282 s each on 16 vCPUs (AMD EPYC, Intel Xeon).", "r²SCAN+rVV10 single point of a slab in our DFT code, 5 runs (35 to 107 atoms): 57 to 563 s each on 16 vCPUs (AMD EPYC, Intel Xeon)."]}